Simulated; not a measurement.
{"formula": "HoPtAl", "space_group": "Pnma", "property": "optical response and colour of a metal", "method": {"name": "r²SCAN", "program": "our DFT code", "known_error": "In our tests on 21 metals, its reflectance near 633 nm missed the measured one by 4 percentage points in the median, but by 19 to 28 in copper, TiN and AuAl₂, and in an earlier test by 38 in VN."}, "notes": ["The spectrum is that of independent particles, without local fields or spin–orbit coupling. The free electrons' damping isn't calculated, but taken as 0.1 eV. The transitions between bands are smeared by 0.1 eV, and their lifetimes, which would smooth peaks and dips, are left out.", "A reflectance is a flat surface's at normal incidence, and the colour is that of its mirror reflection in daylight. They and ε are means over polarisations. The film is free-standing and has that mean ε, and the sunlight is AM1.5G. The sphere is far smaller than the wavelength, and a value for a range is a mean over photon energy.", "The 4f electrons of Ho are held in the core, so every transition from or to them is missing.", "The lowest plasmon is taken as the first energy at which ε₁ rises through zero with an ε₂ under 2, or under 5 if that zero is sharp. The strongest peak of energy loss can lie far higher. Over 8 eV ε₁ often grazes zero, so the plasmon can be many eV wide, and another zero could have counted. Its energy hasn't been tested against measurement.", "The remaining notes are on the crystal's structure and ground state.", "Ho is calculated as trivalent, with its 4f electrons held in the core, so their moment and levels are left out. Its PAW file is pslibrary's, regenerated with an added f projector that was set by agreement with VASP.", "The ground state's values with spin–orbit coupling are our DFT code's without it, plus the changes that VASP finds in r²SCAN, since our DFT code can't add it with our PAW files that hold 4f electrons in the core."], "caution": "The crystal's structure or ground state is in some doubt; see the notes after the results.", "values": {"unscreened_plasma_energy_of_free_electrons_eV": 3.67, "least_unscreened_plasma_energy_over_polarisations_eV": 2.92, "polarisation_of_plasmon_and_onset": "along b", "lowest_plasmon_eV": 15.38, "interband_onset_eV": null, "reflectance_percent": {"450 nm": 50, "550 nm": 50, "633 nm": 56, "650 nm": 57}, "permittivity_at_633_nm": {"ε1": -3.1, "ε2": 15}, "interband_ε2": {"0.5 eV": 42, "0.75 eV": 44, "1 eV": 42, "1.25 eV": 35, "1.5 eV": 24, "2 eV": 15, "3 eV": 12, "5 eV": 6.7}, "plasmonic_quality_−ε1/ε2_at_633_nm": 0.2, "colour_CIELAB": {"L*": 77, "a*": 5, "b*": 2, "C*": 5}, "sunlight_absorbed_by_an_opaque_piece_percent": 42, "daylight_through_a_10_nm_film_percent": 31, "width_of_hyperbolic_range_eV": 0.0, "absorption_of_a_small_sphere_in_water_um2_per_um3": {"400 to 700 nm": 19, "700 to 1350 nm": 5.0}, "mean_interband_ε2_from_800_to_2500_nm": 38}, "structure": {"cell": {"a": 6.84, "b": 4.39, "c": 7.7}, "sites": [["Ho", "4c", 0.0294, 0.25, 0.181], ["Pt", "4c", 0.2714, 0.25, 0.8828], ["Al", "4c", 0.144, 0.25, 0.5634]], "relaxed_in": "r²SCAN", "starting_structure": "a calculated one from the Materials Project"}, "ground_state": {"method": "r²SCAN", "program": "our DFT code", "energy_above_hull_meV_per_atom": 0, "magnetic_order_without_4f_moments": "none"}, "notes_on_the_results": {"notes": ["The free electrons' plasma energy is 3.67 eV (4.0 along a, 4.0 along b and 2.9 along c). The plasmon is given for light polarised along b, where the crystal conducts best. That polarisation's ε₁ first rises through zero at 2.31 eV, but with an ε₂ of 8.2 that is too damped to count as a plasmon. The lowest zero that is sharp, or has little loss, is the plasmon at 15.38 eV.", "Up to 8 eV, the mean ε₂ of the transitions between bands has a local peak of 9.4 at 4.1 eV. For light polarised along b, the ε₂ of the transitions between bands is already over 1 at 0.3 eV, the lowest energy that is looked at, so no onset is given. A clear window, in which it stays under 1 just above the plasmon, is looked for only where the plasmon lies under 5 eV.", "At 633 nm, by axis, ε is −8.1 + 15i along a, −6.0 + 14i along b and 4.7 + 18i along c. Depending on the polarisation, it reflects 62% along a, 58% along b and 48% along c, a contrast of 14 points.", "The absorption of a small sphere of it in water has no strong, clear peak between 0.5 and 5 eV, but rises to 62 μm² per μm³ by 5 eV. The sphere's plasmon needs ε₁ near −3.5 and a small ε₂.", "From 1.49 eV to 5.49 eV, ε₁ is negative for one polarisation and positive for another, and that is the widest of several such stretches. But to count as hyperbolic it has to be larger in size than ε₂ in both, and no such range is 0.05 eV wide. Within that stretch it comes nearest at 3.56 eV, where ε is 1.9 + 7.7i along a, 2.9 + 7.0i along b and −3.3 + 7.9i along c.", "The remaining notes are on the crystal's structure and ground state.", "Learned potentials relaxed some other structures of this formula and put them higher, and DFT didn't calculate them, so one may still be lower."]}, "run_times": {"this_property": ["Our DFT code, r²SCAN single point with independent-particle optics (12 atoms, 240 k-points, 107 empty bands): 51 min on 4 vCPUs (AMD EPYC)."]}}